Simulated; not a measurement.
{"formula": "V3GaC2", "space_group": "P6_3/mmc", "property": "surface energy and work function", "of": {"face": "(1 0 -1 1)", "terminations": ["Ga (out of GaC), with V at 0.53 Å, V at 1.13 Å, C (out of GaC) at 1.22 Å, V at 1.88 Å, C at 2.12 Å, GaC at 2.52 Å and V at 3.04 Å beneath it as cut", "V, with C at 0.98 Å, Ga (out of GaC) at 1.37 Å, V at 1.90 Å, V at 1.99 Å, V at 2.50 Å, C (out of GaC) at 2.59 Å and C at 3.00 Å beneath it as cut"]}, "method": {"name": "r²SCAN on a slab", "program": "dft", "known_error": "In our r²SCAN tests, work functions were 0.2 eV too low on average and up to 0.7 (37 faces of 16 crystals), and five elements' mean surface energies within 21% of measurement; compounds' are untested."}, "notes": ["The surface stress is rough: in our test on one face of a metal, it went from 0.8 to 1.9 N/m with the mesh and the thickness.", "The cut isn't flat, but goes round some atoms.", "The cut breaks 38.5 V–V (2.85 to 2.92 Å), 15.4 V–C (1.99 to 2.09 Å), 9.6 V–Ga (2.70 Å) and 7.7 Ga–Ga (2.92 Å) bonds per nm², for the two new faces together.", "The slab's two sides differ, so its energy and stress are their means, and any pair of numbers is in the order of the terminations.", "The slab is bare and stoichiometric. A learned potential (PET-OMat) chose its cut and starting positions, from which r²SCAN relaxed it, with its middle held. A reconstruction may have been missed, and no other thickness was tried."], "structure": {"cell": {"a": 2.919, "c": 17.603}, "sites": [["V", "2a", 0, 0, 0], ["V", "4f", "1/3", "2/3", 0.1303], ["Ga", "2b", 0, 0, 0.25], ["C", "4f", "1/3", "2/3", 0.57]], "relaxed_in": "r²SCAN", "starting_structure": "a calculated one, made by putting other elements into a structure from the Materials Project or the Crystallography Open Database and relaxing it with the learned potential PET-OMat", "slab": {"atoms": 60, "thickness_A": 12.5, "surface_cell": {"a": 2.92, "b": 17.84, "gamma": 85.3}}}, "values": {"mean_surface_energy_J_per_m2": 2.23, "work_function_eV": [4.27, 3.7], "mean_tensile_surface_stress_averaged_over_directions_N_per_m": 2.7, "outer_atoms_move_out_from_slab_middle_A": [{"Ga": -0.15}, {"V": -0.31}]}, "ground_state": {"method": "r²SCAN", "program": "dft", "energy_above_hull_meV_per_atom": 0, "magnetic_order": "none"}, "run_times": {"this_property": ["The learned potential PET-OMat, first guess at the structure, which DFT may not use (12 atoms): 6 s on 4 vCPUs (Intel Xeon).", "The learned potential PET-OMat, screening and relaxations of candidate slabs, 4 runs: from 27 s (at most 112 atoms, 1 face) to 2.8 min (at most 112 atoms, 13 faces) on 16 vCPUs, summing to 5.9 min.", "r²SCAN relaxation in a fixed cell (60 atoms, 39 k-points, cell with vacuum, 6 steps): 5 s on one H100 GPU.", "r²SCAN relaxation in a fixed cell (60 atoms, 39 k-points, cell with vacuum, 5 steps): 2.5 min on 16 vCPUs (AMD EPYC).", "r²SCAN single point (60 atoms, 76 k-points, cell with vacuum): 5 s on one H100 GPU.", "r²SCAN single point, 2 runs: 23 s (12 atoms, 1,976 k-points) and 4.1 min (60 atoms, 76 k-points, cell with vacuum) on 16 vCPUs.", "r²SCAN single point, 2 runs (12 atoms): 28 s (1,444 k-points) and 2.5 min (1,976 k-points) on 4 vCPUs (Intel Xeon).", "r²SCAN relaxation in a fixed cell (12 atoms, 169 k-points, cell with vacuum, 5 steps): 11 s on 16 vCPUs (AMD EPYC).", "r²SCAN single point (12 atoms, 361 k-points, cell with vacuum): 24 s on 4 vCPUs (AMD EPYC).", "Together these used 3.7 vCPU-hours and 10 s of an H100.", "These runs were for 3 cuts of its faces together."]}}